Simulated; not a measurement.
{"formula": "ZnC6H2O4N2·2H2O", "space_group": "P-1", "property": "orbital make-up of the electronic states", "method": {"name": "r²SCAN+rVV10, with Löwdin's projections of the states", "program": "our DFT code", "known_error": "In our tests on 61 crystals, our DFT code and VASP agreed within 0.05 eV on a centre and 1 point on a share nine times in ten, but another choice of orbitals often changes a share by 10 to 60% of itself, and typically moves a centre by 0.1 eV, or by 0.3 for an early metal's d and 0.7 for a metal's p."}, "notes": ["Our DFT code projects the states on free atoms' orbitals, made orthogonal by Löwdin's method, and our own script averages over energy, so counts and shares are approximate.", "A shell's centre is the mean energy of the middle 80% of its filled states, over all its element's atoms, and its marks are the means around their 10% and 90% points. Its count includes its share of the bonds, so a formally empty shell has one too.", "What a shell has below the lowest energy that is counted, as in the 2s bands of N, O and F, is left out, so its count can be short.", "In our tests against measurement (in arXiv:1505.05245 and arXiv:2007.11150), r²SCAN put the d states of Zn and Cd 1.6 to 3.2 eV too high.", "Energies are from the valence-band top, and states are counted down to −12 eV, or −17 for Zn 3d. A shell may have gaps between its marks, so its centre is a mean and needn't be a level. Weight in a distant band can pull a mark far out, and the centre too.", "The shares of the highest filled and the lowest empty state are means over any states that are degenerate with them. Those within 0.3 eV can differ, since a flatter band nearby can outweigh that state.", "The rest of the states lies in shells that aren't named, such as most elements' outer s, or in no orbital, as between the atoms. Most metals' empty p shells aren't projected on, so their neighbours' counts and shares take in part of that weight.", "The remaining notes are on the crystal's structure and ground state.", "The gap in r²SCAN+rVV10 is typically 20 to 30% too narrow, by our tests."], "values": {"filled_shells": {"Zn 3d": {"electrons_per_atom": 10.0, "centre_eV": -3.91, "lower_mark_eV": -5.3, "upper_mark_eV": -1.9}, "C 2p": {"electrons_per_atom": 2.3, "centre_eV": -5.6, "lower_mark_eV": -9.8, "upper_mark_eV": -1.4}, "O 2p": {"electrons_per_atom": 4.8, "centre_eV": -3.3, "lower_mark_eV": -7.4, "upper_mark_eV": -0.7}, "N 2p": {"electrons_per_atom": 3.4, "centre_eV": -4.67, "lower_mark_eV": -9.1, "upper_mark_eV": -1.3}, "H 1s": {"electrons_per_atom": 0.5, "centre_eV": -6.74, "lower_mark_eV": -9.5, "upper_mark_eV": -3.5}}, "shares_within_0.3_eV_of_the_valence_band_top_percent": {"O 2p": 55, "N 2p": 16, "Zn 3d": 13, "C 2p": 8, "H 1s": 1, "the rest": 7}, "shares_within_0.3_eV_of_the_conduction_band_bottom_percent": {"C 2p": 41, "N 2p": 40, "O 2p": 15, "the rest": 3}, "shares_of_the_highest_filled_state_percent": {"O 2p": 35, "N 2p": 25, "Zn 3d": 14, "C 2p": 14, "H 1s": 1, "the rest": 10}, "shares_of_the_lowest_empty_state_percent": {"C 2p": 41, "N 2p": 38, "O 2p": 16, "H 1s": 1, "the rest": 4}}, "structure": {"cell": {"a": 4.973, "b": 6.392, "c": 7.007, "alpha": 100.38, "beta": 102.99, "gamma": 112.57}, "sites": [["Zn", "1a", 0, 0, 0], ["C", "2i", 0.0938, 0.8758, 0.3796], ["C", "2i", 0.1058, 0.8575, 0.576], ["C", "2i", 0.2151, 0.7454, 0.247], ["O", "2i", 0.1916, 0.7724, 0.0697], ["O", "2i", 0.3351, 0.6288, 0.3233], ["O", "2i", 0.4365, 0.287, 0.1323], ["N", "2i", 0.0132, 0.9832, 0.695], ["H", "2i", 0.1978, 0.7459, 0.6371], ["H", "2i", 0.4274, 0.436, 0.1912], ["H", "2i", 0.4182, 0.6934, 0.9452]], "relaxed_in": "r²SCAN+rVV10", "starting_structure": "a measured one from the Crystallography Open Database"}, "ground_state": {"method": "r²SCAN+rVV10", "program": "our DFT code", "energy_above_hull_meV_per_atom": 150, "magnetic_order": "none"}, "notes_on_the_results": {"notes": ["The remaining notes are on the crystal's structure and ground state.", "Its volume ends 6% smaller than in the measured structure from which it began. The calculation leaves out thermal and zero-point expansion."]}, "run_times": {"this_property": ["Our DFT code, r²SCAN+rVV10 single point with density of states (21 atoms, 120 k-points, 1,170-point k-mesh for the density of states): 44 s on 16 vCPUs (AMD EPYC)."]}}